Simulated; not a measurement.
{"formula": "ThRh2Ga", "space_group": "P6_3/mmc", "property": "orbital make-up of the electronic states", "method": {"name": "r²SCAN, with Löwdin's projections of the states", "program": "our DFT code", "known_error": "In our tests on 61 crystals, our DFT code and VASP agreed within 0.05 eV on a centre and 1 point on a share nine times in ten, but another choice of orbitals often changes a share by 10 to 60% of itself, and typically moves a centre by 0.1 eV, or by 0.3 for an early metal's d and 0.7 for a metal's p."}, "notes": ["Our DFT code projects the states on free atoms' orbitals, made orthogonal by Löwdin's method, and our own script averages over energy, so counts and shares are approximate.", "A shell's centre is the mean energy of the middle 80% of its filled states, over all its element's atoms, and its marks are the means around their 10% and 90% points. Its count includes its share of the bonds, so a formally empty shell has one too.", "Energies are from the Fermi level, and states are counted down to −12 eV, or −17 for Th 6d, Ga 4s and Ga 4p. A shell may have gaps between its marks, so its centre is a mean and needn't be a level. Weight in a distant band can pull a mark far out, and the centre too.", "Densities of states are of both spins, and are converged to about 5%, except beside narrow peaks and in dips. Those at the Fermi level are averaged over about 0.1 eV, so beside a steep edge they take in its tail.", "The rest of the states lies in shells that aren't named, such as most elements' outer s, or in no orbital, as between the atoms. Most metals' empty p shells aren't projected on, so their neighbours' counts and shares take in part of that weight.", "The d shell of Th is wide enough to take in part of the neighbours' states, so its weight in the filled states and at the Fermi level can be too high.", "The f shell of Th is empty in the free atom, so its count is mixed in from other states, and its weight in the filled states and at the Fermi level depends much on the projection.", "These states are calculated without spin–orbit coupling, which would split Th 5f and Th 6d."], "structure": {"cell": {"a": 4.333, "c": 9.252}, "sites": [["Th", "2c", "1/3", "2/3", 0.25], ["Rh", "4f", "1/3", "2/3", 0.579], ["Ga", "2a", 0, 0, 0]], "relaxed_in": "r²SCAN", "starting_structure": "a calculated one from the Open Quantum Materials Database"}, "values": {"filled_shells": {"Th 6d": {"electrons_per_atom": 2.6, "centre_eV": -2.74, "lower_mark_eV": -5.8, "upper_mark_eV": -0.4}, "Th 5f": {"electrons_per_atom": 0.6, "centre_eV": -2.11, "lower_mark_eV": -3.9, "upper_mark_eV": -0.6}, "Rh 4d": {"electrons_per_atom": 8.3, "centre_eV": -2.54, "lower_mark_eV": -4.2, "upper_mark_eV": -1.1}, "Ga 4s": {"electrons_per_atom": 1.2, "centre_eV": -6.93, "lower_mark_eV": -7.9, "upper_mark_eV": -1.8}, "Ga 4p": {"electrons_per_atom": 2.0, "centre_eV": -3.14, "lower_mark_eV": -4.7, "upper_mark_eV": -0.5}}, "states_at_the_fermi_level_per_eV_per_atom": 0.53, "mean_states_per_eV_per_atom_in_ranges_from_the_fermi_level": {"−1.5 to 0 eV": 0.86, "−0.3 to 0 eV": 0.62, "0 to 0.3 eV": 0.49, "0 to 1.5 eV": 0.56}, "shares_at_the_fermi_level_percent": {"Th 6d": 32, "Rh 4d": 27, "Ga 4p": 18, "Th 5f": 7, "Ga 4s": 2, "the rest": 15}, "states_at_the_fermi_level_per_eV_per_atom_of_its_element": {"Th 6d": 0.66, "Th 5f": 0.14, "Rh 4d": 0.29, "Ga 4s": 0.036, "Ga 4p": 0.39}}, "ground_state": {"method": "r²SCAN", "program": "our DFT code", "energy_above_hull_meV_per_atom": 10, "magnetic_order": "none"}, "notes_on_the_results": {"notes": ["Within 1.5 eV of the Fermi level the density of states, per eV and atom and averaged over about 0.1 eV, is highest (2.29) at −1.45 eV. It stays above half of that from −2.63 to −1.23 eV, which reaches beyond those 1.5 eV. Within 1.5 eV of the Fermi level it is lowest (0.39) at +0.40 eV."]}, "run_times": {"this_property": ["Our DFT code, r²SCAN single point with density of states (8 atoms, 400 k-points, 2,268-point k-mesh for the density of states): 35 s on 4 vCPUs (Intel Xeon)."]}}